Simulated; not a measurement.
{"formula": "MgCd7O8", "space_group": "P3m1", "property": "point defect", "of": {"defect": "O vacancy", "site": ["O", "1b", "1/3", "2/3", 0.8873]}, "method": {"name": "DD-RSH-CAM supercell at one k-point, with the atoms held where r²SCAN left them after a search in PBEsol, and corrected for its size", "program": "VASP 6.6.1, with our DFT code for the band gap and the permittivities, and pydefect 0.10.1 for the correction", "known_error": "Seven anion vacancies' levels were 0.2 eV from measured ones on average."}, "notes": ["In our tests on nine oxides of Zn, Cd or main-group metals, DD-RSH-CAM's gap was always wider than the measured one, by 0.7 eV on average. So this gap may be too wide, and levels may lie nearer one edge or both than is given.", "The remaining notes are on the crystal's structure and ground state.", "The gap of an oxide of Zn, Cd, In or tetravalent Sn in r²SCAN is often half the real one."], "caution": "Some of these results are doubtful; see the notes after them.", "values": {"host_band_gap_eV": 2.21, "stable_charges": [2, 0], "further_charges_may_be_stable": true, "transition_levels": [{"charges": "+2/0", "above_valence_band_eV": 1.76, "below_conduction_band_eV": 0.45}]}, "structure": {"cell": {"a": 7.184, "c": 5.597}, "sites": [["Mg", "1a", 0, 0, 0], ["Cd", "1b", "1/3", "2/3", 0.4919], ["Cd", "3d", 0.5026, 0.4974, 0.9916], ["Cd", "3d", 0.8376, 0.1624, 0.498], ["O", "1a", 0, 0, 0.3512], ["O", "1b", "1/3", "2/3", 0.8873], ["O", "3d", 0.5019, 0.4981, 0.3877], ["O", "3d", 0.8464, 0.1536, 0.8947]], "relaxed_in": "r²SCAN", "starting_structure": "a calculated one, made by putting other elements into a structure from the Materials Project or the Crystallography Open Database and relaxing it with the learned potential PET-OMat"}, "ground_state": {"method": "r²SCAN", "program": "our DFT code", "energy_above_hull_meV_per_atom": 89, "magnetic_order": "none"}, "notes_on_the_results": {"notes": ["Those differ slightly, which adds to the error of any difference between the runs, and can by itself fail a check.", "Charges from +2 to 0 were calculated, in a supercell of 96 atoms whose images lie 11.2 Å apart. There, at one mean-value k-point, away from Γ, VASP relaxed nine defect structures with PBEsol, and then, with r²SCAN, the best at each charge that the defect held. A relaxation stops, often at its first step in the second functional, once it is predicted to gain under 4 meV more in the first or 8 meV in the second, and that gain is counted. One that runs out of steps may have up to 50 meV left. The size correction (after Kumagai and Oba) uses a static permittivity of 9.7 to 11.0 by axis, from our DFT code's perturbation theory with r²SCAN. That functional gives this crystal a direct gap of only 0.51 eV, so the permittivity is a rough one, from a coarse k-mesh that avoids the points of high symmetry. Of three sites it is on the one that is lowest at a charge of +2, by 0.45 and 0.55 eV in PBEsol. Its other charges were started only there, and on another site its levels may differ. Of the four sites that O has, only three were calculated.", "VASP then ran DD-RSH-CAM on three of the defect's structures and on the perfect cell, with the atoms held. Those are the states that were stable in r²SCAN or might become so, and the hybrid hasn't tested any other charge. The valence-band top is the perfect cell's highest level, moved by r²SCAN's step from its k-point to the true top, and the gap of 2.2 eV is DD-RSH-CAM's by our DFT code. DD-RSH-CAM's share of exact exchange falls from 100% at short range to 18% at long range, which is the inverse of the crystal's electronic permittivity, and is half way between at 0.4 Å.", "As the Fermi level rises through the gap, the defect's charge goes from +2 to 0. (+2/0) lies 1.76 eV above the valence-band top and 0.45 eV below the conduction-band bottom. It takes more than one electron at once (negative U), and there the charge +1 lies 0.18 eV higher. No negative state was found to be stable in the gap.", "Counting from the valence-band top, the study from r²SCAN's energies, in HSE06's gap of 1.5 eV, has (+2/0) at 1.05 eV. That puts (+2/0) 0.41 eV below HSE06's conduction-band bottom.", "At a charge of +2, its 4 nearest Cd (at first 2.19 to 2.21 Å away) move about 0.35 Å outwards. At a charge of 0, its 4 nearest Cd (at first 2.19 to 2.21 Å away) move about 0.3 Å inwards.", "No run was made at a negative charge, since the search stops where PBEsol shows no level of the defect's own for more electrons, so such a state isn't ruled out."]}, "run_times": {"this_property": ["Our DFT code, r²SCAN DFPT permittivity and Born charges with their ground state (16 atoms, 189 k-points, further k-points of its own for the field's response): 2.4 min on 16 vCPUs (AMD EPYC).", "Our DFT code, RPA@r²SCAN dielectric matrix at one q-point with its ground state (16 atoms, 9 k-points, 1,043 empty bands, 150 eV screening cutoff): 97 s on 16 vCPUs (Intel Xeon).", "Our DFT code, DD-RSH-CAM single point (16 atoms, 80 k-points): 56 s on 16 vCPUs (AMD EPYC).", "Our DFT code, r²SCAN single point (16 atoms, 48 k-points): 10 s on 4 vCPUs (Intel Xeon).", "Our DFT code, HSE06 single point (16 atoms, 80 k-points): 66 s on 16 vCPUs (AMD EPYC).", "Our DFT code, r²SCAN single point with band energies (16 atoms, 96 k-points, bands at 4 k-points): 20 s on 4 vCPUs (AMD EPYC).", "Our DFT code, r²SCAN DFPT permittivity and Born charges with their ground state (16 atoms, 36 k-points): 3.5 min on 16 vCPUs (AMD EPYC).", "Our DFT code, r²SCAN DFPT Γ-point phonons with their ground state (16 atoms, 36 k-points): 27 min on 16 vCPUs (AMD EPYC).", "pydefect, finite-size charge corrections, 10 runs: 2 to 3 s each on 4 vCPUs, summing to 22 s.", "Its runs, timed or not, include those on the perfect crystal, and the semilocal search for the defect's structures."]}}